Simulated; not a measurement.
{"formula": "LaTiOSe2", "space_group": "C2/m", "property": "relaxed structure and formation energy", "method": {"name": "r²SCAN", "program": "dft", "known_error": "On compounds other than oxides and halides in our tests, it missed measured formation enthalpies by 0.06 eV per atom and volumes by 1.6% on average. Its competing phases and elements may have used any of our builds. Put on one zero, their energies agreed within 0.13 meV per atom in nine of ten, but about one magnetic run in fifty ended in another state."}, "notes": ["A learned potential took the relaxation's first steps, and DFT finished it. No distortion of lower symmetry was looked for, except any that an order of spins or orbitals brings, so the crystal may be unstable against one.", "The hull is built from a list of measured and predicted phases of these elements, in the same method. Most of those were relaxed by a learned potential and then loosely by DFT, which in a few left the potential's cell as it was.", "In our tests the cohesive energies of 22 transition metals missed by 0.4 eV per atom on average, and a compound carries its elements' errors in proportion.", "A label such as Ti1 counts that element's sites, in the structure's order.", "Our list of phases has no other structure of this formula, so none was compared.", "r²SCAN can choose the wrong magnetic order, or give one to a crystal that really has none."], "caution": "Some of these results are doubtful; see the notes after them.", "structure": {"cell": {"a": 11.735, "b": 3.939, "c": 8.582, "beta": 90.55}, "sites": [["La", "4i", 0.2294, 0, 0.3007], ["Ti", "2a", 0, 0, 0], ["Ti", "2d", 0, 0.5, 0.5], ["O", "4i", 0.3391, 0, 0.5579], ["Se", "4i", 0.0517, 0, 0.7017], ["Se", "4i", 0.3584, 0, 0.9581]], "relaxed_in": "r²SCAN", "before_relaxation": {"source": "a calculated one, made by putting other elements into a structure from the Materials Project or the Crystallography Open Database and relaxing it with the learned potential PET-OMat", "space_group": "C2/m", "cell": {"a": 11.777, "b": 3.9, "c": 8.64, "beta": 90.38}, "sites": [["La", "4i", 0.2311, 0, 0.3006], ["Ti", "2a", 0, 0, 0], ["Ti", "2d", 0, 0.5, 0.5], ["O", "4i", 0.3392, 0, 0.5596], ["Se", "4i", 0.0508, 0, 0.7033], ["Se", "4i", 0.3572, 0, 0.9585]]}}, "values": {"formation_energy_eV_per_atom": -2.438, "energy_above_hull_meV_per_atom": 17, "cohesive_energy_eV_per_atom": 5.74, "band_gap_eV": 0.28, "gap_is_direct": false, "least_direct_gap_eV": 0.49, "density_g_per_cm3": 6.04, "volume_Å3_per_atom": 19.84, "magnetic_order": "ferrimagnetic", "net_moment_μB_per_formula_unit": 0.5, "dimensions_of_bonding": 3, "is_polar": false, "nearest_neighbours_Å": {"Ti–O": 1.96, "La–O": 2.45, "Ti–Se": 2.6}, "neighbours": {"La": "3 O (2 at 2.45 and 1 at 2.55 Å) and 6 Se at 3.13 to 3.32 Å [1 more Se at 4.04 Å]", "Ti1": "6 Se (4 at 2.60 and 2 at 2.64 Å) [TiSe₆ octahedron, angles 81 to 99°]", "Ti2": "2 O at 1.96 Å (180° apart) and 4 Se at 2.69 Å [TiO₂Se₄ octahedron, angles 86 to 94°]", "O": "1 Ti at 1.96 Å and 3 La (2 at 2.45 and 1 at 2.55 Å)", "Se1": "3 Ti (1 at 2.64 and 2 at 2.69 Å) and 3 La (2 at 3.24 and 1 at 3.30 Å)", "Se2": "2 Ti at 2.60 Å (99° apart) and 3 La (2 at 3.13 and 1 at 3.32 Å)"}, "shortest_distances_of_other_pairs_Å": {"La–Ti": 3.59, "La–La": 3.94, "Ti–Ti": 3.94}, "lowest_mixture_of_other_formulas": [{"formula": "La2Se3", "space_group": "Pnma", "share_of_atoms": 0.5, "formation_energy_eV_per_atom": -2.348, "structure_is_by_analogy": true}, {"formula": "Ti2O3", "space_group": "R-3c", "share_of_atoms": 0.188, "formation_energy_eV_per_atom": -3.164, "structure_is_from": "the Materials Project"}, {"formula": "Ti3Se4", "space_group": "P6_3/m", "share_of_atoms": 0.175, "formation_energy_eV_per_atom": -1.366, "structure_is_from": "the Materials Project"}, {"formula": "Ti4O7", "space_group": "P-1", "share_of_atoms": 0.138, "formation_energy_eV_per_atom": -3.264, "structure_is_from": "the Materials Project"}], "energy_above_that_mixture_meV_per_atom": 17}, "notes_on_the_results": {"notes": ["Through its 3 O and 6 Se, La shares faces with 2 La and 2 Ti, edges with 4 La and 4 Ti, and corners with 4 La and 4 Ti. Through its 6 Se, Ti1 shares faces with 2 La, edges with 4 La and 2 Ti, and corners with 4 La and 4 Ti (Ti–Se–Ti 125°). Through its 2 O and 4 Se, Ti2 shares faces with 2 La, edges with 4 La and 2 Ti, and corners with 4 La and 4 Ti (Ti–Se–Ti 125°).", "The formation energy is relative to double hcp La, ω-Ti (lower in r²SCAN than its usual form), O₂ molecules and trigonal Se.", "Both edges of the gap belong to the majority spin. Its gap is called direct or indirect in the zone of the magnetic cell, which is twice as large as the crystal's primitive cell and folds its bands.", "Without a U, the gap in r²SCAN of a compound with moments on an open d shell can be several times too narrow.", "The search for the ground state also went on from the structure and moments of another calculation of this crystal, which had ended lower than its usual starts, and whose times aren't counted here.", "An antiferromagnet with a longer period may be lower."]}, "run_times": {"relaxation_and_ground_state": ["The learned potential PET-MAD, first guess at the structure, which DFT may not use (10 atoms): 14 s on 4 vCPUs (AMD EPYC).", "r²SCAN single point, 4 runs (10 atoms): from 16 s (96 k-points, light settings) to 30 s (96 k-points, spin-polarised, light settings) on 4 vCPUs, summing to 93 s.", "r²SCAN single point, 12 runs (spin-polarised): from 10 s (20 atoms, 48 k-points, light settings) to 2.0 min (20 atoms, 120 k-points) on 16 vCPUs, summing to 5.0 min.", "r²SCAN relaxation, 2 runs (spin-polarised): 26 s (10 atoms, 240 k-points, 6 steps) and 32 s (20 atoms, 60 k-points, 5 steps) on 16 vCPUs (AMD EPYC).", "r²SCAN single point, 2 runs (20 atoms, 120 k-points, spin-polarised): 2.9 to 6.4 min each on 4 vCPUs (Intel Xeon).", "r²SCAN relaxation, 3 runs (20 atoms, spin-polarised): from 35 s (48 k-points, 4 steps) to 98 s (120 k-points, 2 steps) on 16 vCPUs (Intel Xeon), summing to 3.3 min.", "r²SCAN single point with band energies (20 atoms, 120 k-points, bands at 190 k-points, spin-polarised): 93 s on 16 vCPUs (Intel Xeon).", "r²SCAN single point with band energies (20 atoms, 120 k-points, bands at 53 k-points, spin-polarised): 3.8 min on 4 vCPUs (Intel Xeon).", "Together these used 3.9 vCPU-hours."]}}